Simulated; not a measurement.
{"formula": "KNa2Tl3F6", "space_group": "C2/m", "property": "effective masses", "method": {"name": "r²SCAN without spin–orbit coupling or phonons, as the bare bands' conductivity masses, averaged over each edge's carriers at 300 K", "program": "The DFT code and BoltzTraP2 26.3.1"}, "notes": ["A carrier's mass is the harmonic mean over directions.", "The distance to the next band is the least at one k-point, among the states within 0.1 eV of the edge.", "Spin–orbit coupling on its heavy atoms can change the masses markedly.", "Coordinates of k are in the reciprocal axes of the conventional cell.", "The remaining notes are on the crystal's structure and ground state.", "Without spin–orbit coupling, the gap in r²SCAN of a halide of Tl or Pb is typically about 10% too narrow.", "With spin–orbit coupling a gap in r²SCAN is usually too narrow, so it needn't be nearer the real one than the gap without."], "caution": "Some of these results are doubtful; see the notes after them.", "values": {"electron_mass_mₑ": 0.7, "electron_masses_by_direction_mₑ": {"along b": 0.31, "at 24° from [101]": 1.0, "at 18° from [10−1]": 12}, "electron_density_of_states_mass_mₑ": 2.7, "effective_density_of_conduction_states_at_300_K_per_cm3": 1.1e+20, "conduction_bottom_at": "zone-boundary point k = (0.5, 0.5, 0)", "distance_to_the_next_conduction_band_eV": 0.39, "hole_mass_mₑ": 4.1, "hole_masses_by_direction_mₑ": {"along b": 2.4, "at 11° from [101]": 4.0, "at 22° from c": 16}, "hole_density_of_states_mass_mₑ": 7.1, "effective_density_of_valence_states_at_300_K_per_cm3": 4.7e+20, "valence_top_at": "near k = (1, 0.35, 0)", "distance_to_the_next_valence_band_eV": 0.25}, "structure": {"cell": {"a": 16.516, "b": 3.59, "c": 7.502, "beta": 105.69}, "sites": [["K", "2a", 0, 0, 0], ["Na", "4i", 0.3285, 0, 0.6602], ["Tl", "2c", 0, 0, 0.5], ["Tl", "4i", 0.3293, 0, 0.1879], ["F", "4i", 0.1773, 0, 0.1342], ["F", "4i", 0.1831, 0, 0.5653], ["F", "4i", 0.4698, 0, 0.7407]], "relaxed_in": "r²SCAN", "starting_structure": "a calculated one from the Alexandria database"}, "ground_state": {"method": "r²SCAN", "program": "dft", "energy_above_hull_meV_per_atom": 55, "magnetic_order": "none"}, "notes_on_the_results": {"on_the_method": {"known_error": "We have no test on bands as narrow as its holes', whose masses depend strongly on the functional, and whose real carriers often hop as small polarons."}}, "run_times": {"this_property": ["r²SCAN single point with band energies, 5 runs (12 atoms, 60 k-points): from 4 s (bands at 85 k-points) to 19 s (bands at 320 k-points) on 16 vCPUs, summing to 49 s.", "r²SCAN single point with band energies (12 atoms, 60 k-points, bands at 1 k-point): 12 s on 4 vCPUs (Intel Xeon).", "BoltzTraP2, band interpolation and Boltzmann transport (12 atoms, 5 bands, 611 irreducible k-points): 8 s on 4 vCPUs (Intel Xeon).", "Together these used 14 vCPU-minutes."]}}